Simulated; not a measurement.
{"formula": "YPt3", "space_group": "Pm-3m", "property": "relaxed structure and ground state", "method": {"name": "BLYP", "program": "dft", "in_general": "The crystal is relaxed with density functional theory in a plane-wave PAW code, using BLYP, a GGA functional, with spin. DFT starts from a learned potential's guess (PET-MAD or PET-OMat) where that lies near the starting structure, and from the starting structure too where the guess goes far. A few collinear magnetic orders are tried wherever a moment survives, and the relaxation keeps the starting symmetry unless such an order lowers it. All this is at 0 K, for perfectly ordered crystals, without zero-point energy, spin–orbit coupling, a Hubbard U or long-range dispersion forces."}, "structure": {"cell": {"a": 4.207}, "sites": [["Y", "1a", 0, 0, 0], ["Pt", "3c", 0, 0.5, 0.5]], "relaxed_in": "BLYP", "starting_structure": "a measured one from the Crystallography Open Database", "before_relaxation": {"space_group": "Pm-3m", "cell": {"a": 4.069}, "sites": [["Y", "1a", 0, 0, 0], ["Pt", "3c", 0, 0.5, 0.5]]}}, "values": {"volume_Å3_per_atom": 18.61, "density_g_per_cm3": 15.04, "formation_energy_eV_per_atom": -1.08, "band_gap_eV": 0.0, "magnetic_order": "none"}, "measured": ["Measured at an unlisted temperature: a = 4.069 Å (Erdmann and Keller, Journal of Solid State Chemistry 7, 40, 1973; COD 1537937). The relaxed volume is 10.5% larger."], "notes_on_the_results": {"notes": ["Relaxed YPt₃: space group Pm-3m, 4 atoms in the primitive cell, 18.61 Å³ per atom, 15.04 g/cm³", "Neighbours: Y has 12 Pt at 2.97 Å [cuboctahedron]. Pt has 4 Y at 2.97 Å and 8 Pt at 2.97 Å [cuboctahedron].", "Formation energy: −1.080 eV per atom, from hcp Y (space group P6_3/mmc) and fcc Pt (space group Fm-3m).", "Magnetism: no moments. No lower state came from starting with parallel or opposed spins.", "Band gap (BLYP): none, so it is a metal. The density of states at the Fermi level, averaged over about 0.1 eV, is 0.81 per eV per atom."]}, "run_times": {"this_calculation": ["BLYP single point, 11 runs: from 3 s (4 atoms, 128 k-points, spin-polarised) to 14 s (8 atoms, 216 k-points, spin-polarised, light settings) on 4 vCPUs (AMD EPYC), summing to 90 s.", "BLYP relaxation, 2 runs (4 atoms, 4 steps): 4 s (9×9×9 k-mesh) and 12 s (2,916 k-points) on 4 vCPUs (AMD EPYC).", "BLYP single point with band energies (4 atoms, 686 k-points, bands at 118 k-points): 4 s on 4 vCPUs (AMD EPYC).", "Together these used 7.3 vCPU-minutes."]}}